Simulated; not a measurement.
{"formula": "ThNF", "space_group": "R-3m", "property": "orbital make-up of the electronic states", "method": {"name": "r²SCAN, with Löwdin's projections of the states", "program": "our DFT code", "known_error": "In our tests on 61 crystals, our DFT code and VASP agreed within 0.05 eV on a centre and 1 point on a share nine times in ten, but another choice of orbitals often changes a share by 10 to 60% of itself, and typically moves a centre by 0.1 eV, or by 0.3 for an early metal's d and 0.7 for a metal's p."}, "notes": ["Our DFT code projects the states on free atoms' orbitals, made orthogonal by Löwdin's method, and our own script averages over energy, so counts and shares are approximate.", "A shell's centre is the mean energy of the middle 80% of its filled states, over all its element's atoms, and its marks are the means around their 10% and 90% points. Its count includes its share of the bonds, so a formally empty shell has one too.", "What a shell has below the lowest energy that is counted, as in the 2s bands of N, O and F, is left out, so its count can be short.", "Energies are from the valence-band top, and states are counted down to −12 eV. A shell may have gaps between its marks, so its centre is a mean and needn't be a level. Weight in a distant band can pull a mark far out, and the centre too.", "The shares of the highest filled and the lowest empty state are means over any states that are degenerate with them. Those within 0.3 eV can differ, since a flatter band nearby can outweigh that state.", "In reality the 5f states of Th are much changed by spin–orbit coupling and by correlation, which are left out, so their figures are only a rough guide.", "The rest of the states lies in shells that aren't named, such as most elements' outer s, or in no orbital, as between the atoms. Most metals' empty p shells aren't projected on, so their neighbours' counts and shares take in part of that weight.", "The d shell of Th is wide enough to take in part of the neighbours' states, so its weight in the filled states can be too high.", "The f shell of Th is empty in the free atom, so its count is mixed in from other states, and its weight in the filled states depends much on the projection.", "r²SCAN puts the empty f levels of Th too low, so their share of the lowest empty states can be too high.", "These states are calculated without spin–orbit coupling, which would split Th 5f and Th 6d.", "The remaining notes are on the crystal's structure and ground state.", "The gap in r²SCAN is typically 20 to 30% too narrow, by our tests."], "structure": {"cell": {"a": 4.008, "c": 20.323}, "sites": [["Th", "6c", 0, 0, 0.2387], ["N", "6c", 0, 0, 0.1223], ["F", "6c", 0, 0, 0.3681]], "relaxed_in": "r²SCAN", "starting_structure": "a calculated one from the Materials Project"}, "values": {"filled_shells": {"Th 6d": {"electrons_per_atom": 1.7, "centre_eV": -3.58, "lower_mark_eV": -9.8, "upper_mark_eV": -1.4}, "Th 5f": {"electrons_per_atom": 0.6, "centre_eV": -2.2, "lower_mark_eV": -7.1, "upper_mark_eV": -0.8}, "N 2p": {"electrons_per_atom": 3.9, "centre_eV": -1.81, "lower_mark_eV": -2.6, "upper_mark_eV": -0.8}, "F 2p": {"electrons_per_atom": 5.5, "centre_eV": -6.09, "lower_mark_eV": -6.7, "upper_mark_eV": -5.2}}, "shares_within_0.3_eV_of_the_valence_band_top_percent": {"N 2p": 75, "Th 5f": 14, "Th 6d": 5, "the rest": 6}, "shares_within_0.3_eV_of_the_conduction_band_bottom_percent": {"Th 6d": 44, "Th 5f": 41, "N 2p": 9, "F 2p": 1, "the rest": 5}, "shares_of_the_highest_filled_state_percent": {"N 2p": 77, "Th 5f": 13, "Th 6d": 4, "the rest": 5}, "shares_of_the_lowest_empty_state_percent": {"Th 6d": 56, "Th 5f": 31, "N 2p": 9, "F 2p": 1, "the rest": 2}}, "ground_state": {"method": "r²SCAN", "program": "our DFT code", "energy_above_hull_meV_per_atom": 0, "magnetic_order": "none"}, "run_times": {"this_property": ["Our DFT code, r²SCAN single point with density of states (6 atoms, 8×8×8 k-mesh, 16×16×16 k-mesh for the density of states): 12 s on 16 vCPUs (AMD EPYC)."]}}